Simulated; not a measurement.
{"formula": "PdAl6Si2", "space_group": "P-62m", "property": "orbital make-up of the electronic states", "method": {"name": "r²SCAN, with Löwdin's projections of the states", "program": "our DFT code", "known_error": "In our tests on 61 crystals, our DFT code and VASP agreed within 0.05 eV on a centre and 1 point on a share nine times in ten, but another choice of orbitals often changes a share by 10 to 60% of itself, and typically moves a centre by 0.1 eV, or by 0.3 for an early metal's d and 0.7 for a metal's p."}, "notes": ["Our DFT code projects the states on free atoms' orbitals, made orthogonal by Löwdin's method, and our own script averages over energy, so counts and shares are approximate.", "A shell's centre is the mean energy of the middle 80% of its filled states, over all its element's atoms, and its marks are the means around their 10% and 90% points. Its count includes its share of the bonds, so a formally empty shell has one too.", "Energies are from the Fermi level, and states are counted down to −12 eV, or −17 for Al 3p and Si 3p. A shell may have gaps between its marks, so its centre is a mean and needn't be a level. Weight in a distant band can pull a mark far out, and the centre too.", "Densities of states are of both spins, and are converged to about 5%, except beside narrow peaks and in dips. Those at the Fermi level are averaged over about 0.1 eV, so beside a steep edge they take in its tail."], "caution": "Some of these results are doubtful; see the notes after them.", "values": {"filled_shells": {"Pd 4d": {"electrons_per_atom": 9.3, "centre_eV": -5.23, "lower_mark_eV": -6.5, "upper_mark_eV": -3.6}, "Al 3p": {"electrons_per_atom": 1.9, "centre_eV": -5.02, "lower_mark_eV": -10.1, "upper_mark_eV": -1.2}, "Si 3p": {"electrons_per_atom": 3.1, "centre_eV": -4.18, "lower_mark_eV": -8.1, "upper_mark_eV": -1.3}}, "states_at_the_fermi_level_per_eV_per_atom": 0.25, "mean_states_per_eV_per_atom_in_ranges_from_the_fermi_level": {"−1.5 to 0 eV": 0.25, "−0.3 to 0 eV": 0.26, "0 to 0.3 eV": 0.32, "0 to 1.5 eV": 0.4}, "shares_at_the_fermi_level_percent": {"Al 3p": 45, "Si 3p": 10, "Pd 4d": 5, "the rest": 40}, "states_at_the_fermi_level_per_eV_per_atom_of_its_element": {"Pd 4d": 0.11, "Al 3p": 0.17, "Si 3p": 0.11}}, "structure": {"cell": {"a": 6.64, "c": 3.77}, "sites": [["Pd", "1a", 0, 0, 0], ["Al", "3f", 0.3935, 0, 0], ["Al", "3g", 0.741, 0, 0.5], ["Si", "2d", "1/3", "2/3", 0.5]], "relaxed_in": "r²SCAN", "starting_structure": "a calculated one from the Alexandria database"}, "ground_state": {"method": "r²SCAN", "program": "our DFT code", "energy_above_hull_meV_per_atom": 92, "magnetic_order": "none"}, "notes_on_the_results": {"notes": ["Within 1.5 eV of the Fermi level the density of states, per eV and atom and averaged over about 0.1 eV, is highest (0.48) at +0.85 eV. Within 1.5 eV of the Fermi level it is lowest (0.18) at −0.60 eV.", "The rest of the states lies in shells that aren't named, such as most elements' outer s, or in no orbital, as between the atoms. At the Fermi level it is so large that the named shells are a poor description. Most metals' empty p shells aren't projected on, so their neighbours' counts and shares take in part of that weight."]}, "run_times": {"this_property": ["Our DFT code, r²SCAN single point with density of states (9 atoms, 360 k-points, 2,448-point k-mesh for the density of states): 11 s on 16 vCPUs (AMD EPYC)."]}}